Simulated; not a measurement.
{"formula": "TaRu7", "space_group": "P-6m2", "property": "Bader charges", "method": {"name": "r²SCAN, with Bader's analysis of the density", "program": "our DFT code", "known_error": "In our tests on over 100 crystals, our DFT code's and VASP's mean charges of an element differed by 0.01 e in the median, and by about 0.3 e at most, in perchlorates, where our DFT code's match a calculation with all the electrons."}, "notes": ["Sites are numbered by element in the order of the structure's list, and are given only where an element's atoms differ by 0.05 e or more.", "A Bader charge is not an oxidation state: in a salt it's usually smaller, and in an alloy it also counts how the atoms share the space.", "Our own script averages the atoms' charges, and gives any maximum of the density on a bond between two like atoms of a non-metal or metalloid to those atoms.", "Electrons between the atoms, as in an electride, count as an atom's unless the density has a maximum there.", "The values leave out spin–orbit coupling."], "structure": {"cell": {"a": 5.467, "c": 4.331}, "sites": [["Ta", "1a", 0, 0, 0], ["Ru", "1d", "1/3", "2/3", 0.5], ["Ru", "3j", 0.4965, 0.5035, 0], ["Ru", "3k", 0.8284, 0.1716, 0.5]], "relaxed_in": "r²SCAN", "starting_structure": "an ordered model of a disordered alloy, made by putting other elements into a structure from the Materials Project or the Crystallography Open Database and relaxing it with the learned potential PET-OMat"}, "values": {"mean_charges_e": {"Ta": 1.38, "Ru": -0.2}, "charges_of_unlike_sites_e": {"Ru1": -0.01, "Ru2": -0.21, "Ru3": -0.25}, "mean_basin_volumes_Å3": {"Ta": 12.1, "Ru": 14.3}}, "ground_state": {"method": "r²SCAN", "program": "our DFT code", "energy_above_hull_meV_per_atom": 39, "magnetic_order": "none"}, "run_times": {"this_property": ["Our DFT code, r²SCAN single point with Bader charges (8 atoms, 972 k-points): 38 s on 4 vCPUs (Intel Xeon)."]}}